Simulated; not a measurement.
{"formula": "NiPd6Cu5", "space_group": "Cmmm", "property": "magnetic ground state among collinear orders", "method": {"name": "r²SCAN", "program": "dft", "known_error": "On metals of V to Ni other than oxides and halides in our tests, it told rightly whether a magnet has a net moment or is an antiferromagnet in 82 of 96, made strong magnets' net moments 14% too large on average, and gave moments to 13 of 22 that have no magnetic order. Its competing phases and elements may have used any of our builds. Put on one zero, their energies agreed within 0.13 meV per atom in nine of ten, but about one magnetic run in fifty ended in another state."}, "notes": ["The moments are spins alone, and a site's is that within a sphere whose radius is about 0.4 of its atom's shortest bond.", "A label such as Pd1 counts that element's sites, in the structure's order.", "Moments that are too large can reverse the polarisation's sign, as they do in iron.", "In our tests r²SCAN made most magnetic metals' net moments too large, a few by over half. A weak moment can be several times too large, and even a large one may not be real."], "caution": "Some of these results are doubtful; see the notes after them.", "values": {"magnetic_order": "ferromagnetic", "kind_of_order_is_decided_in_this_method": true, "net_moment_μB_per_formula_unit": 1.78, "magnetisation_T": 0.13, "site_moments_μB": {"Ni": 1.27, "Pd1": 0.07, "Pd2": 0.08}, "spin_polarisation_at_fermi_level_percent": -29, "list_of_orders": [{"order": "parallel spins", "energy_meV_per_magnetic_atom": 0}, {"order": "spins opposed in none of the Ni–Ni pairs at 4.24 Å, all at 5.92 Å and all at 6.68 Å", "energy_meV_per_magnetic_atom": 5.2}, {"order": "spins opposed in none of the Ni–Ni pairs at 4.24 Å, none at 5.92 Å and all at 6.68 Å", "energy_meV_per_magnetic_atom": 10.6}, {"order": "spins opposed in none of the Ni–Ni pairs at 4.24 Å, half at 5.92 Å and all at 6.68 Å", "energy_meV_per_magnetic_atom": 13.4}, {"order": "spins opposed in all of the Ni–Ni pairs at 4.24 Å, none at 5.92 Å and half at 6.68 Å", "energy_meV_per_magnetic_atom": 13.5}]}, "structure": {"cell": {"a": 4.235, "b": 12.669, "c": 5.919}, "sites": [["Ni", "2a", 0, 0, 0], ["Pd", "4l", 0, 0.5, 0.2494], ["Pd", "8n", 0, 0.1654, 0.249], ["Cu", "2d", 0, 0, 0.5], ["Cu", "4i", 0, 0.3324, 0], ["Cu", "4j", 0, 0.3328, 0.5]], "relaxed_in": "r²SCAN", "starting_structure": "a calculated one from the Alexandria database"}, "ground_state": {"method": "r²SCAN", "program": "dft", "energy_above_hull_meV_per_atom": 5}, "notes_on_the_results": {"notes": ["By their coarse meshes of k-points, the list's energies can be several meV off.", "The polarisation is averaged over about 0.1 eV, and is negative since it favours the minority spin.", "This is the lowest state found from eight collinear starts. The list's distances and energies, per Ni, are from rougher runs with fewer k-points, on the structure relaxed from parallel spins. With the two compared states relaxed and with the full k-points, the best other state lies 5.3 meV per Ni higher. The list leaves out further states, from +14.1 up."]}}